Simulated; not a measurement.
{"reaction": "Al(acnac)3 → Al(acnac)2 + acnac", "what": "Loss of acnac from tris(4-methylamino-3-penten-2-onato)aluminium as a radical, in the gas", "ligands": {"acnac": "4-methylamino-3-penten-2-onato"}, "about": "Each species is calculated as one uncharged molecule in vacuum, in its lowest form found, whatever its form in a real solid, liquid or vapour. Molecules are chosen to fill series, and some have never been made.", "series": ["Loss of acnac from M(acnac)3 as a radical, in the gas", "Loss of X from AlX3 as a radical, in the gas"], "method": {"program": "The DFT code, in Gaussian basis sets, with all electrons and scalar relativity (X2C).", "structures": "Shapes, conformers and spins were searched with the learned potential OrbMol-v2. The lowest few of each spin were then relaxed in PBE0-D3(BJ), which also gave the harmonic vibrations. That used x2c-TZVPPall on C and H, and the energies' basis on other atoms.", "energies": "Single points on those structures, each with a search for lower electronic states, in x2c-TZVPPall (quadruple zeta from K on) with added diffuse functions, and with no counterpoise correction. Open shells are unrestricted, and so is a singlet where that lowers it. Each species has the spin that is lowest in ωB97M-V, which is the main method. ωB97M(2) is a double hybrid.", "thermal_terms": "An ideal gas at 1 bar, of rigid rotors with PBE0-D3(BJ)'s unscaled harmonic vibrations. The entropy of modes under about 100 cm⁻¹ is damped by Grimme's formula. Only one conformer counts, so entropies and free energies of floppy molecules are rough. All the methods share these terms, and the spin–orbit shift.", "charges_and_bond_orders": "Intrinsic charges and spin populations come from the DFT code's own form of intrinsic atomic orbitals, and bond orders are Wiberg–Mayer indices in similar orbitals.", "spin_orbit_coupling": "Only degenerate radicals' first-order lowering is counted, from their PBE0 orbitals, or for a free atom from the DFT code's built-in PBE atom."}, "check_against_measurements": "This reaction counts as unchecked, as the check had too few cases like it. On 36 measured main-group bond enthalpies (nearly all to H, halogens or alkyls, and none of them to Ga or In), ωB97M-V is off by a mean of 10 kJ/mol (3.1%), and passes the marks that were set beforehand.", "check_of_the_search": "Of 139 random reactions that were searched again, with 2.5 times the effort and other random starts, 0 of 263 species and 2 of 32 saddles came out over 4 kJ/mol lower. The largest fall in a barrier was 41 kJ/mol (13%). The reaction enthalpies moved by a mean of 0.1 kJ/mol (0.04%). That leaves out 1 whose repeat hadn't ended.", "doubts": ["Some of these results are doubtful; see the notes after them."], "products_less_reactants": {"enthalpy_at_298_K_kJ_per_mol": {"ωB97M-V": 438.1, "PBE0-D3(BJ)": 372.1, "r²SCAN-D4": 361.3, "ωB97M(2)": 438.3}, "agreement": "The 4 values agree on its sign. They span 77 kJ/mol, or 18% of ωB97M-V's.", "its_parts_kJ_per_mol": {"ωB97M-V electronic energy": 457.5, "spin–orbit shift": 0.0, "PBE0-D3(BJ) zero-point energy": -23.3, "heating to 298 K": 3.8}, "PBE0-D3(BJ)_entropy_at_298_K_J_per_mol_K": 247, "ωB97M-V_Gibbs_energy_at_1_bar_kJ_per_mol": {"298 K": 365, "500 K": 315, "700 K": 266}, "D3(BJ)_dispersion's_part_of_PBE0's_value_kJ_per_mol": 47.1}, "the_broken_bond_in_PBE0-D3(BJ)": {"ligand": "acnac", "binds": "by 2 of its 2 possible donor atoms", "distances_Å": {"Al–N": 2.019, "Al–O": 1.886}, "sum_of_those_bonds'_orders": 0.86, "ligand's_intrinsic_charge_e": -0.4, "ligand's_Bader_charge_e": -0.86, "electronic_energy_to_part_the_unrelaxed_fragments_kJ_per_mol": 581, "their_relaxation_afterwards_kJ_per_mol": {"the rest": -132, "the ligand": -58}}, "ceilings_on_the_rate": {"method": "A rough ceiling, as no path was searched: the equilibrium constant, times the rate at which the two products would rejoin if every collision of hard spheres 5 Å across did so, and at most kT/h. A barrier to rejoining, a change of spin or the need to line up makes the real rate lower, perhaps by powers of ten. It's the forward rate alone, in the high-pressure limit, so a small molecule at a reactor's pressure can be far slower, and a surface far faster. The rates aren't checked against measurements, and an error of 10 kJ/mol changes one 8-fold at 300 °C. The methods share their entropies, whose error can be tenfold too, and isn't in the spread.", "200 °C": {"log10_of_the_rate_per_s": {"ωB97M-V": -25.8, "PBE0-D3(BJ)": -18.6, "r²SCAN-D4": -17.4, "ωB97M(2)": -25.9}, "spread_across_methods_in_powers_of_ten": 8.5, "in_ωB97M-V": {"set_by": "the products' parting", "ΔH_kJ_per_mol": 437, "log10_of_the_prefactor_of_exp(−ΔH/RT)_per_s": 22.4}}, "300 °C": {"log10_of_the_rate_per_s": {"ωB97M-V": -17.4, "PBE0-D3(BJ)": -11.4, "r²SCAN-D4": -10.4, "ωB97M(2)": -17.5}, "spread_across_methods_in_powers_of_ten": 7.0, "in_ωB97M-V": {"set_by": "the products' parting", "ΔH_kJ_per_mol": 437, "log10_of_the_prefactor_of_exp(−ΔH/RT)_per_s": 22.3}}, "400 °C": {"log10_of_the_rate_per_s": {"ωB97M-V": -11.6, "PBE0-D3(BJ)": -6.4, "r²SCAN-D4": -5.6, "ωB97M(2)": -11.6}, "spread_across_methods_in_powers_of_ten": 6.0, "in_ωB97M-V": {"set_by": "the products' parting", "ΔH_kJ_per_mol": 436, "log10_of_the_prefactor_of_exp(−ΔH/RT)_per_s": 22.3}}}, "species": [{"species": "Al(acnac)3", "name": "tris(4-methylamino-3-penten-2-onato)aluminium", "formula": "C18H30AlN3O3", "spin": "singlet", "starts_relaxed": {"by the learned potential": 32, "by DFT, until clearly higher": 2}, "in_PBE0-D3(BJ)": {"bonds_to_the_centre": [{"ligand": "acnac", "count": 2, "binds": "by 2 of its 2 possible donor atoms", "distances_Å": {"Al–N": 2.009, "Al–O": 1.869}, "sum_of_those_bonds'_orders": 0.88, "ligand's_intrinsic_charge_e": -0.39}, {"ligand": "acnac", "count": 1, "binds": "by 2 of its 2 possible donor atoms", "distances_Å": {"Al–N": 2.019, "Al–O": 1.886}, "sum_of_those_bonds'_orders": 0.86, "ligand's_intrinsic_charge_e": -0.4}], "angles_degrees": {"N–Al–N": [90, 92, 176], "N–Al–O": [87, 88, 89, 90, 91, 92, 175], "O–Al–O": [87, 93, 178]}, "centre's_charge_e": {"intrinsic": 1.18, "Bader": 2.56}, "dipole_moment_D": 2.01, "highest_filled_level_eV": -5.57, "orbital_gap_eV": 4.84, "zero_point_energy_kJ_per_mol": 1219.1, "entropy_at_298_K_J_per_mol_K": 753, "strongest_harmonic_infrared_bands_[cm⁻¹,km/mol]": [[1463, 234], [1534, 190], [1581, 724], [1591, 939], [1660, 872]], "atoms_Å": "Al 0.000 0.000 0.000; C 2.868 2.878 -1.501; C 1.588 2.196 -1.112; N 1.592 1.194 -0.277; C 2.843 0.812 0.345; C 0.398 2.723 -1.677; C -0.872 2.347 -1.300; C -2.070 3.048 -1.860; O -1.127 1.420 -0.457; H 3.622 2.151 -1.808; H 3.283 3.437 -0.658; H 2.699 3.577 -2.317; H 3.465 1.673 0.595; H 2.629 0.266 1.261; H 3.422 0.143 -0.301; H 0.498 3.523 -2.396; H -2.675 3.442 -1.041; H -1.800 3.859 -2.534; H -2.688 2.324 -2.396; C -0.273 0.057 4.340; C 0.013 -0.354 2.925; N -0.055 0.516 1.951; C -0.289 1.906 2.284; C 0.380 -1.706 2.717; C 0.946 -2.168 1.544; C 1.475 -3.565 1.453; O 1.087 -1.461 0.493; H 0.517 0.711 4.719; H -0.330 -0.813 4.990; H -1.209 0.615 4.407; H -1.345 2.101 2.503; H -0.015 2.524 1.433; H 0.299 2.231 3.146; H 0.335 -2.376 3.563; H 1.352 -4.122 2.381; H 0.956 -4.082 0.642; H 2.533 -3.533 1.186; C -2.942 -3.179 -0.137; C -1.814 -2.246 -0.474; N -1.655 -1.130 0.185; C -2.673 -0.735 1.134; C -0.982 -2.620 -1.557; C -0.104 -1.757 -2.184; C 0.576 -2.168 -3.454; O 0.171 -0.581 -1.773; H -3.003 -3.352 0.939; H -3.900 -2.755 -0.451; H -2.816 -4.133 -0.644; H -2.585 0.334 1.315; H -3.683 -0.926 0.764; H -2.556 -1.255 2.092; H -1.150 -3.588 -2.006; H 1.657 -2.167 -3.295; H 0.263 -3.152 -3.797; H 0.365 -1.428 -4.229"}}, {"species": "Al(acnac)2", "name": "bis(4-methylamino-3-penten-2-onato)aluminium", "formula": "C12H20AlN2O2", "spin": "doublet", "⟨S²⟩_in_ωB97M-V": 0.773, "starts_relaxed": {"by the learned potential": 32, "by DFT, until clearly higher": 1}, "in_PBE0-D3(BJ)": {"bonds_to_the_centre": [{"ligand": "acnac", "count": 2, "binds": "by 2 of its 2 possible donor atoms", "distances_Å": {"Al–N": 1.841, "Al–O": 1.745}, "sum_of_those_bonds'_orders": 1.19, "ligand's_intrinsic_charge_e": -0.68}], "angles_degrees": {"N–Al–N": [111], "N–Al–O": [102, 113], "O–Al–O": [116]}, "centre's_charge_e": {"intrinsic": 1.37, "Bader": 2.52}, "centre's_intrinsic_spin_population": 0.01, "dipole_moment_D": 2.66, "highest_filled_level_eV": -2.81, "orbital_gap_eV": 1.26, "zero_point_energy_kJ_per_mol": 804.7, "entropy_at_298_K_J_per_mol_K": 595, "strongest_harmonic_infrared_bands_[cm⁻¹,km/mol]": [[314, 650], [669, 1106], [728, 943], [819, 1414], [1251, 2496]], "atoms_Å": "Al 0.000 0.000 0.000; C 1.819 -3.361 1.708; C 1.596 -2.022 1.084; N 0.350 -1.661 0.714; C -0.749 -2.580 0.912; C 2.701 -1.169 0.903; C 2.695 0.090 0.340; C 3.936 0.895 0.183; O 1.601 0.686 -0.105; H 1.520 -4.173 1.037; H 1.234 -3.483 2.625; H 2.869 -3.498 1.956; H -1.671 -2.119 0.554; H -0.614 -3.515 0.359; H -0.898 -2.833 1.968; H 3.660 -1.545 1.233; H 4.097 1.135 -0.872; H 4.810 0.369 0.564; H 3.836 1.849 0.710; C -3.257 2.094 1.591; C -2.356 1.353 0.658; N -1.133 0.970 1.080; C -0.706 1.294 2.424; C -2.812 1.074 -0.644; C -2.125 0.415 -1.642; C -2.709 0.191 -2.992; O -0.905 -0.071 -1.490; H -2.808 3.036 1.922; H -3.469 1.514 2.494; H -4.203 2.324 1.106; H 0.302 0.907 2.583; H -0.675 2.373 2.601; H -1.353 0.847 3.187; H -3.807 1.420 -0.891; H -3.714 0.601 -3.072; H -2.075 0.651 -3.756; H -2.743 -0.880 -3.216"}}, {"species": "acnac", "name": "the neutral radical of the 4-methylamino-3-penten-2-onato ligand", "formula": "C6H10NO", "smiles": "C[N]C(C)=CC(C)=O", "spin": "doublet", "⟨S²⟩_in_ωB97M-V": 0.788}], "notes_on_the_results": {"doubts": ["The DFT code warned of Al(acnac)2 in ωB97M-V (changed spin), so that method's value is less sure.", "The DFT code warned of Al(acnac)2 in ωB97M(2) (changed spin), so that method's value is less sure.", "The DFT code warned of Al(acnac)2 in r²SCAN-D4 (changed spin), so that method's value is less sure."]}, "run_times": ["search over shapes, conformers and spins, with the learned potential OrbMol-v2, 3 runs (18 to 55 atoms): 53 to 1,009 s each on 4 vCPUs (AMD EPYC, Intel Xeon).", "PBE0-D3(BJ) relaxations and vibrations, in the DFT code (55 atoms): 740 s on 32 vCPUs (AMD EPYC).", "single points in four functionals, with PBE0's charges and bond orders, in the DFT code (55 atoms): 319 s on 32 vCPUs (AMD EPYC).", "PBE0-D3(BJ) relaxations and vibrations, in the DFT code (37 atoms): 815 s on 16 vCPUs (AMD EPYC).", "single points in four functionals, with PBE0's charges and bond orders, in the DFT code (37 atoms): 560 s on 16 vCPUs (AMD EPYC).", "PBE0-D3(BJ) relaxations and vibrations, in the DFT code (18 atoms): 93 s on 8 vCPUs (AMD EPYC).", "single points in four functionals, with PBE0's charges and bond orders, in the DFT code (18 atoms): 47 s on 8 vCPUs (AMD EPYC).", "PBE0-D3(BJ) single points of the two unrelaxed fragments, in the DFT code (37 atoms): 27 s on 16 vCPUs (AMD EPYC)."]}